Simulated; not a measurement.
{"formula": "Ca6Al7", "space_group": "R-3m", "property": "orbital make-up of the electronic states", "method": {"name": "r²SCAN, with Löwdin's projections of the states", "program": "our DFT code", "known_error": "In our tests on 61 crystals, our DFT code and VASP agreed within 0.05 eV on a centre and 1 point on a share nine times in ten, but another choice of orbitals often changes a share by 10 to 60% of itself, and typically moves a centre by 0.1 eV, or by 0.3 for an early metal's d and 0.7 for a metal's p."}, "notes": ["Our DFT code projects the states on free atoms' orbitals, made orthogonal by Löwdin's method, and our own script averages over energy, so counts and shares are approximate.", "A shell's centre is the mean energy of the middle 80% of its filled states, over all its element's atoms, and its marks are the means around their 10% and 90% points. Its count includes its share of the bonds, so a formally empty shell has one too.", "Energies are from the Fermi level, and states are counted down to −17 eV. A shell may have gaps between its marks, so its centre is a mean and needn't be a level. Weight in a distant band can pull a mark far out, and the centre too.", "Densities of states are of both spins, and are converged to about 5%, except beside narrow peaks and in dips. Those at the Fermi level are averaged over about 0.1 eV, so beside a steep edge they take in its tail.", "The rest of the states lies in shells that aren't named, such as most elements' outer s, or in no orbital, as between the atoms. Most metals' empty p shells aren't projected on, so their neighbours' counts and shares take in part of that weight.", "The empty d shell of Ca is projected on for the shares, and not for the counts.", "The d shell of Ca is wide enough to take in part of the neighbours' states, so its weight at the Fermi level can be too high."], "values": {"filled_shells": {"Al 3p": {"electrons_per_atom": 2.6, "centre_eV": -2.43, "lower_mark_eV": -6.0, "upper_mark_eV": -0.4}}, "states_at_the_fermi_level_per_eV_per_atom": 0.54, "mean_states_per_eV_per_atom_in_ranges_from_the_fermi_level": {"−1.5 to 0 eV": 0.56, "−0.3 to 0 eV": 0.6, "0 to 0.3 eV": 0.57, "0 to 1.5 eV": 0.56}, "shares_at_the_fermi_level_percent": {"Ca 3d": 45, "Al 3p": 37, "the rest": 18}, "states_at_the_fermi_level_per_eV_per_atom_of_its_element": {"Ca 3d": 0.53, "Al 3p": 0.38}}, "structure": {"cell": {"a": 5.809, "c": 32.613}, "sites": [["Ca", "6c", 0, 0, 0.1625], ["Ca", "6c", 0, 0, 0.3485], ["Ca", "6c", 0, 0, 0.4461], ["Al", "3a", 0, 0, 0], ["Al", "18h", 0.1674, 0.8326, 0.9288]], "relaxed_in": "r²SCAN", "starting_structure": "a calculated one from the Alexandria database"}, "ground_state": {"method": "r²SCAN", "program": "our DFT code", "energy_above_hull_meV_per_atom": 94, "magnetic_order": "none"}, "notes_on_the_results": {"notes": ["Within 1.5 eV of the Fermi level the density of states, per eV and atom and averaged over about 0.1 eV, is highest (0.73) at −0.45 eV. Within 1.5 eV of the Fermi level it is lowest (0.37) at +1.35 eV."]}, "run_times": {"this_property": ["Our DFT code, r²SCAN single point with density of states, 2 runs (13 atoms, 7×7×7 k-mesh, 13×13×13 k-mesh for the density of states): 22 to 28 s each on 16 vCPUs (AMD EPYC).", "Of these, the runs added for the analysis of the shells (methods run: r²SCAN) used 7.5 vCPU-minutes.", "Of these, the runs added for the analysis of the Fermi level (methods run: r²SCAN) used 5.9 vCPU-minutes.", "A calculation may also rest on runs that weren't added for it."]}}